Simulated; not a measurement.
{"formula": "CuAlS2", "space_group": "I-42d", "property": "lattice thermal conductivity", "of": {"temperature_K": 600}, "method": {"name": "the phonons' Boltzmann equation with three-phonon, four-phonon and isotope scattering, and wave-like tunnelling between branches, on forces from r²SCAN", "program": "The DFT code, phono3py 4.13 and FourPhonon 1.3, with our own scripts for the force constants", "known_error": "In our test of r²SCAN near 300 K on 7 crystals with such strongly damped phonons, it was typically a factor of 1.4 from the measured value, and mostly too low."}, "notes": ["The conductivity is a mean over directions, for the perfect lattice as it is at 0 K, whether or not that survives to this temperature.", "The force constants were fitted to the forces in 140 randomly displaced supercells, with Born charges found by perturbation theory with r²SCAN.", "The strongest bonds set the cubic forces' share, which says little of a loosely held atom.", "The carriers' medians are weighted by the heat that each mode carries, and that of the free path needn't be the product of the other two. These medians follow whichever modes still carry the heat, so more scattering can raise them.", "Branches are counted from the lowest at each wavevector.", "The phonons' mesh has 1,210 wavevectors, and a listed mode's share of the heat is that of all its equivalent wavevectors together. The modes nearest Γ also stand for the longer waves that the mesh misses, so their shares, and those of the lowest frequencies, depend on the mesh. The four-phonon rates are sampled at random, so the lifetime and share of a mode that is scattered mostly that way can be far off.", "Tunnelling between branches is in the conductivity, and is left out of the shares of the heat and of the medians. Tunnelling isn't calculated again for any figure in grains, with one isotope or without four-phonon scattering.", "The grains' walls are taken to scatter every phonon.", "Wavevectors q are in the reciprocal axes of the conventional cell.", "The remaining notes are on the crystal's structure and ground state.", "r²SCAN puts Cu's and Ag's filled d levels too high, so such a compound's gap is typically 0.6 to 1.1 eV too narrow, and can close."], "caution": "Some of these results are doubtful; see the notes after them.", "values": {"conductivity_W_per_m_K": 3.0, "conductivity_by_axis_W_per_m_K": {"a": 3.0, "b": 3.0, "c": 3.0}, "isotopically_pure_conductivity_W_per_m_K": 3.0, "conductivity_in_100_nm_grains_W_per_m_K": 1.6, "lattice_thermal_diffusivity_mm2_per_s": 1.4, "isochoric_heat_capacity_MJ_per_m3_K": 2.17, "heat_carriers": {"median_free_path_nm": 120, "median_speed_km_per_s": 3.1, "median_lifetime_ps": 29, "percent_of_heat_capacity_that_carries_half_the_heat": 0.2}, "frequency_below_which_heat_is_carried_cm-1": {"50%": 33, "90%": 70}, "percent_of_heat_by_frequency_cm-1": {"0 to 40": 58, "40 to 60": 27, "60 to 80": 7, "80 to 100": 2, "100 to 120": 0, "120 to 140": 0, "140 to 160": 1, "over 160": 5}, "percent_of_heat_by_branch": {"1": 41, "2": 37, "3": 15, "4": 0, "5": 1, "6": 0, "7 to 24": 6}, "modes_that_carry_the_most_heat": [{"branch": 2, "at": "q = (1/11, 0, 0)", "equivalent_wavevectors": 4, "frequency_cm-1": 22, "speed_km_per_s": 3.6, "lifetime_ps": 130, "percent_of_heat": 9.9}, {"branch": 3, "at": "q = (1/11, 0, 0)", "equivalent_wavevectors": 4, "frequency_cm-1": 33, "speed_km_per_s": 5.6, "lifetime_ps": 38, "percent_of_heat": 7.0}, {"branch": 1, "at": "q = (1/11, 0, 1/5)", "equivalent_wavevectors": 8, "frequency_cm-1": 22, "speed_km_per_s": 2.5, "lifetime_ps": 93, "percent_of_heat": 6.3}, {"branch": 1, "at": "q = (1/11, 0, 0)", "equivalent_wavevectors": 4, "frequency_cm-1": 20, "speed_km_per_s": 3.5, "lifetime_ps": 78, "percent_of_heat": 5.7}, {"branch": 2, "at": "q = (1/11, 0, 1/5)", "equivalent_wavevectors": 8, "frequency_cm-1": 33, "speed_km_per_s": 3.6, "lifetime_ps": 38, "percent_of_heat": 5.2}, {"branch": 1, "at": "q = (1/11, 1/11, 1/5)", "equivalent_wavevectors": 8, "frequency_cm-1": 29, "speed_km_per_s": 2.7, "lifetime_ps": 49, "percent_of_heat": 3.4}, {"branch": 2, "at": "q = (1/11, 1/11, 1/5)", "equivalent_wavevectors": 8, "frequency_cm-1": 30, "speed_km_per_s": 2.9, "lifetime_ps": 43, "percent_of_heat": 3.3}, {"branch": 1, "at": "q = (0, 0, 1/5)", "equivalent_wavevectors": 2, "frequency_cm-1": 23, "speed_km_per_s": 3.5, "lifetime_ps": 72, "percent_of_heat": 3.0}], "heat_capacity_weighted_anharmonic_linewidth_percent_of_frequency": 5.4, "cubic_forces_at_classical_thermal_displacements_percent_of_harmonic": 28, "four_phonon_percent_of_heat_carrying_phonons_scattering": 27, "tunnelling_percent_of_conductivity": 7}, "structure": {"cell": {"a": 5.294, "c": 10.478}, "sites": [["Cu", "4a", 0, 0, 0], ["Al", "4b", 0, 0, 0.5], ["S", "8d", 0.2568, 0.25, 0.125]], "relaxed_in": "r²SCAN", "starting_structure": "a measured one from the Crystallography Open Database"}, "ground_state": {"method": "r²SCAN", "program": "dft", "energy_above_hull_meV_per_atom": 0, "magnetic_order": "none"}, "notes_on_the_results": {"notes": ["The conductivity would be 37% higher without four-phonon scattering, and unchanged in the relaxation-time approximation.", "Our own correction for the longest sound waves, which phono3py's mesh samples poorly, gives 20% of the conductivity.", "At 600 K its phonons are strongly damped. Heat then also shifts their frequencies, which is left out, and can change the value by a third or more.", "A separate calculation of its harmonic spectrum, by frozen waves, found no imaginary mode at its own wavevectors."]}, "run_times": {"this_property": ["Drawing of randomly displaced supercells: 1 s on 4 vCPUs (AMD EPYC).", "r²SCAN single point, 46 runs: from 9 s (40 atoms, 12 k-points) to 28 s (40 atoms, 24 k-points) on 16 vCPUs, summing to 10 min.", "r²SCAN single point, 98 runs: from 9 s (24 atoms, 12 k-points) to 47 s (40 atoms, 9 k-points) on 4 vCPUs (AMD EPYC), summing to 34 min.", "r²SCAN DFPT permittivity and Born charges with their ground state (8 atoms, 5×5×5 k-mesh, 6×6×6 k-mesh for the field's response in a reduced basis): 89 s on 16 vCPUs (AMD EPYC).", "phono3py and FourPhonon, phonon Boltzmann transport with three-phonon scattering and randomly sampled four-phonon processes, after a fit of force constants to given forces (8 atoms, 1,210 three-phonon q-points): 2.1 min on 16 vCPUs (AMD EPYC).", "Together these used 5.9 vCPU-hours."]}}